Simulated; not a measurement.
{"formula": "CsRbHgBr4", "space_group": "P2_1/m", "property": "orbital make-up of the electronic states", "method": {"name": "r²SCAN+rVV10, with Löwdin's projections of the states", "program": "our DFT code", "known_error": "In our tests on 61 crystals, our DFT code and VASP agreed within 0.05 eV on a centre and 1 point on a share nine times in ten, but another choice of orbitals often changes a share by 10 to 60% of itself, and typically moves a centre by 0.1 eV, or by 0.3 for an early metal's d and 0.7 for a metal's p."}, "notes": ["Our DFT code projects the states on free atoms' orbitals, made orthogonal by Löwdin's method, and our own script averages over energy, so counts and shares are approximate.", "A shell's centre is the mean energy of the middle 80% of its filled states, over all its element's atoms, and its marks are the means around their 10% and 90% points. Its count includes its share of the bonds, so a formally empty shell has one too.", "Energies are from the valence-band top, and states are counted down to −17 eV. A shell may have gaps between its marks, so its centre is a mean and needn't be a level. Weight in a distant band can pull a mark far out, and the centre too.", "The shares of the highest filled and the lowest empty state are means over any states that are degenerate with them. Those within 0.3 eV can differ, since a flatter band nearby can outweigh that state.", "The empty d shell of Cs isn't projected on, so the other atoms' shares take in part of that weight.", "These states are calculated without spin–orbit coupling, which would split Br 4p, Cs 5p, Hg 5d and Rb 4p.", "The remaining notes are on the crystal's structure and ground state.", "The gap of a halide in r²SCAN+rVV10 is typically 25 to 35% too narrow, by our tests."], "caution": "Some of these results are doubtful; see the notes after them.", "structure": {"cell": {"a": 7.048, "b": 7.673, "c": 10.414, "beta": 111.94}, "sites": [["Cs", "2e", 0.2076, 0.25, 0.4144], ["Rb", "2e", 0.3057, 0.25, 0.9628], ["Hg", "2e", 0.6949, 0.25, 0.7863], ["Br", "2e", 0.9167, 0.25, 0.6369], ["Br", "2e", 0.8821, 0.25, 0.059], ["Br", "4f", 0.4447, 0.519, 0.7305]], "relaxed_in": "r²SCAN+rVV10", "starting_structure": "a calculated one from the Alexandria database"}, "values": {"filled_shells": {"Cs 5p": {"electrons_per_atom": 6.0, "centre_eV": -6.93, "lower_mark_eV": -7.0, "upper_mark_eV": -6.8}, "Rb 4p": {"electrons_per_atom": 6.0, "centre_eV": -9.48, "lower_mark_eV": -9.5, "upper_mark_eV": -9.4}, "Hg 5d": {"electrons_per_atom": 10.0, "centre_eV": -5.69, "lower_mark_eV": -5.8, "upper_mark_eV": -4.3}, "Br 4p": {"electrons_per_atom": 5.6, "centre_eV": -1.24, "lower_mark_eV": -3.1, "upper_mark_eV": -0.5}}, "shares_within_0.3_eV_of_the_valence_band_top_percent": {"Br 4p": 93, "Hg 5d": 5, "the rest": 2}, "shares_within_0.3_eV_of_the_conduction_band_bottom_percent": {"Br 4p": 33, "the rest": 67}, "shares_of_the_highest_filled_state_percent": {"Br 4p": 93, "Hg 5d": 5, "the rest": 1}, "shares_of_the_lowest_empty_state_percent": {"Br 4p": 29, "the rest": 71}}, "ground_state": {"method": "r²SCAN+rVV10", "program": "our DFT code", "energy_above_hull_meV_per_atom": 7, "magnetic_order": "none"}, "notes_on_the_results": {"notes": ["The highest energy at which Cs 5p holds most of the states is −6.84 eV, and the next band begins 0.95 eV above that. The highest energy at which Rb 4p holds most of the states is −9.39 eV, and the next band begins 2.35 eV above that.", "The rest of the states lies in shells that aren't named, such as most elements' outer s, or in no orbital, as between the atoms. At the conduction-band bottom it is so large that the named shells are a poor description. Most metals' empty p shells aren't projected on, so their neighbours' counts and shares take in part of that weight."]}, "run_times": {"this_property": ["Our DFT code, r²SCAN+rVV10 single point with density of states (14 atoms, 48 k-points, 432-point k-mesh for the density of states): 51 s on 16 vCPUs (Intel Xeon)."]}}